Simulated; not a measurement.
{"material": "amorphous Ta₅₂Y₃₇Si₁₁ oxide", "nominal_atomic_percent": {"O": 67.48, "Si": 3.58, "Ta": 16.91, "Y": 12.03}, "how_its_cells_were_made": "The learned potential PET-MAD-S 1.6 cooled 6 melts of about 100 atoms (starting temperature 3800 to 4500 K) at 84 to 98 K/ps, with its pressure corrected to DFT's, to 45% of their starting temperature, and then to 300 K in a few ps. VASP, in r²SCAN+rVV10 without spin, then relaxed each glass's atoms and volume at 0 K. Springs kept the hot anions from pairing. So fast a quench leaves more disorder than a real glass has, and the composition may really crystallise or unmix.", "cell": "Number 6 of 6. One cell's values scatter about the glass's.", "atoms_in_the_cell": {"O": 69, "Si": 3, "Ta": 18, "Y": 12}, "structure": {"method": "A learned potential's quench, last relaxed in r²SCAN+rVV10 by our DFT code.", "cubic_cell_side_angstrom": 10.996, "positions_angstrom": {"O": [[10.18, 10.83, 8.5], [1.63, 0.02, 9.25], [10.8, 5.72, 3.13], [5.29, 10.21, 1.82], [0.59, 3.11, 6.7], [10.47, 8.57, 2.21], [7.92, 4.6, 8.78], [10.46, 4.96, 8.42], [0.4, 0.78, 5.42], [0.38, 1.52, 0.29], [5.36, 4.86, 4.42], [6.3, 1.49, 0.91], [6.38, 0.17, 4.55], [9.74, 4.93, 0.16], [7.06, 2.67, 3.25], [5.7, 3.33, 8.33], [4.76, 4.38, 10.75], [3.2, 3.7, 6.09], [1.61, 8.44, 9.79], [4.71, 8.34, 7.75], [2.49, 3.15, 10.23], [4.74, 3.43, 2.25], [7.11, 5.67, 6.48], [8.26, 8.4, 0.69], [9.58, 10.54, 3.78], [4.02, 1.23, 9.65], [9.24, 8.23, 5.48], [7.73, 1.87, 7.76], [0.68, 6.76, 0.87], [7.29, 4.11, 1.13], [6.53, 8.56, 5.26], [8.94, 0.58, 1.25], [2.19, 7.64, 2.93], [6.32, 6.92, 10.28], [0.9, 9.39, 4.45], [4.12, 8.17, 0.77], [2.78, 1.13, 6.93], [10.5, 9.99, 10.99], [8.01, 10.91, 9.87], [3.18, 5.65, 1.23], [7.69, 9.13, 3.02], [8.41, 10.98, 6.16], [5.73, 6.28, 2.01], [0.75, 0.4, 2.75], [6.09, 2.69, 5.84], [1.86, 5.2, 7.78], [3.83, 9.6, 3.97], [2.74, 1.87, 1.45], [0.32, 8.11, 7.49], [2.29, 6.77, 5.63], [2.64, 9.24, 6.59], [4.55, 7.25, 4.92], [0.79, 2.89, 3.99], [10.68, 5.48, 6.0], [3.0, 10.46, 0.48], [8.46, 2.39, 10.56], [8.75, 3.36, 6.09], [9.49, 8.06, 9.27], [7.35, 7.92, 7.64], [9.79, 2.83, 2.3], [4.53, 5.8, 7.04], [8.11, 5.37, 3.34], [2.63, 4.97, 3.72], [3.63, 6.33, 9.54], [5.31, 9.96, 10.11], [5.64, 0.2, 7.56], [3.28, 1.57, 4.23], [1.41, 3.99, 1.58], [10.3, 2.3, 9.06]], "Si": [[0.48, 4.66, 7.16], [0.18, 10.78, 4.14], [4.5, 9.76, 0.49]], "Ta": [[6.41, 4.69, 2.83], [0.63, 2.3, 2.19], [3.37, 3.74, 0.98], [6.67, 0.97, 6.25], [3.67, 5.37, 5.2], [2.34, 1.17, 10.52], [8.16, 9.52, 4.89], [4.75, 6.38, 0.02], [7.1, 3.85, 7.09], [9.7, 0.74, 10.23], [9.39, 3.96, 9.69], [5.81, 7.32, 6.65], [9.1, 9.69, 1.74], [2.57, 8.57, 4.84], [7.83, 2.35, 1.55], [2.16, 2.13, 5.56], [0.02, 9.13, 9.01], [1.52, 5.95, 2.37]], "Y": [[7.28, 8.76, 9.65], [6.29, 1.39, 9.59], [2.51, 7.3, 7.89], [3.73, 4.19, 8.58], [9.44, 6.51, 1.57], [5.01, 1.18, 2.97], [3.65, 10.49, 8.11], [1.43, 8.83, 1.05], [9.83, 4.2, 4.35], [9.94, 1.54, 7.0], [9.34, 6.9, 7.26], [5.48, 8.38, 3.16]]}}, "density": {"method": "The volume that VASP's r²SCAN+rVV10 gave after the learned potential's quench.", "known_error": "It was 4% from the measured density (root mean square) in 45 oxide glasses and dense films.", "g_per_cm3": 6.88}, "thermal_conductivity": {"method": "Calculated by the harmonic theory of Allen and Feldman, in r²SCAN+rVV10 without spin, by our plane-wave PAW DFT code. That relaxed the cell's atoms again at its volume, to 0.003 eV/Å, and found its force constants by perturbation theory, at 500 eV and Γ. They were interpolated to 4×4×4 wavevectors, with the long-ranged forces of the Born charges. A mode's diffusivity sums its couplings to the others by the heat flux, and we gave that sum's delta function a Gaussian's standard deviation of 1.1 meV, which is four spacings of the lower half of the modes. The modes have Bose–Einstein statistics, and the structure is frozen at every temperature. Anharmonicity, the long free paths of sound waves, any electrons' heat and a film's interfaces are left out.", "known_error": "It usually reads low, and it failed its check on films. For about 55 bulk oxide glasses at room temperature, it gave a median 0.8 of the measured value, and 0.65 to 1.1 for eight in ten. About a quarter of those were measured as diffusivities, which we multiplied by our own heat capacities. For 19 oxide and nitride films the median was 0.8 too, but that range was 0.5 to 1.6, and it predicted the changes between one laboratory's films no better than assuming none. In–Zn and In–Ga–Zn oxides read 0.45 to 0.75, and no oxide of Hf or Zr could be checked. Other temperatures are nearly unchecked, and the cold values can be much lower still, as Si₃N₄'s was at 100 K.", "at_300_k_w_per_m_k": 0.75, "along_x_y_and_z_at_300_k_w_per_m_k": [0.77, 0.758, 0.723], "by_temperature_w_per_m_k": {"100 K": 0.386, "150 K": 0.527, "200 K": 0.627, "250 K": 0.699, "300 K": 0.75, "400 K": 0.816, "500 K": 0.854, "600 K": 0.877}}, "dielectric_response": {"method": "Perturbation theory in r²SCAN+rVV10 by our DFT code, on a shifted 2×2×2 mesh, with the ions' part from the harmonic modes at Γ. One soft mode can dominate that part in a cell.", "known_error": "These weren't themselves checked against measurements. In 356 oxide cells both constants were a median 2% above those of a method in VASP, whose static constant erred by about 25% against measured oxides. That one was 1.6 to 1.8 times too high for five of nine films with much La or Zr, and only 0.4 to 0.6 of the four highest measured constants, those of Nb₂O₅, SrTa₂O₆, LaLuO₃ and a bismuth borate.", "electronic_dielectric_constant": 4.05, "static_dielectric_constant": 17.7, "mean_born_charges_e": {"O": -2.33, "Si": 3.61, "Ta": 5.63, "Y": 4.07}}, "run_times": ["r²SCAN+rVV10 relaxation, perturbation theory with a field and Allen–Feldman sums in our DFT code (102 atoms): 606 s on 16 vCPUs (AMD EPYC)."]}